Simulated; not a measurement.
{"formula": "Cu8AgAl4", "space_group": "Pmm2", "property": "Bader charges", "method": {"name": "r²SCAN, with Bader's analysis of the density", "program": "our DFT code", "known_error": "In our tests on over 100 crystals, our DFT code's and VASP's mean charges of an element differed by 0.01 e in the median, and by about 0.3 e at most, in perchlorates, where our DFT code's match a calculation with all the electrons."}, "notes": ["Sites are numbered by element in the order of the structure's list, and are given only where an element's atoms differ by 0.05 e or more.", "A Bader charge is not an oxidation state: in a salt it's usually smaller, and in an alloy it also counts how the atoms share the space.", "Our own script averages the atoms' charges, and gives any maximum of the density on a bond between two like atoms of a non-metal or metalloid to those atoms.", "Electrons between the atoms, as in an electride, count as an atom's unless the density has a maximum there."], "values": {"mean_charges_e": {"Cu": -0.71, "Ag": -0.25, "Al": 1.48}, "charges_of_unlike_sites_e": {"Cu1": -1.09, "Cu2": -0.52, "Cu3": -0.81, "Cu4": -0.06, "Cu5": -1.17, "Cu6": -0.48, "Cu7": -0.49, "Cu8": -1.04, "Al1": 1.68, "Al2": 1.54, "Al3": 1.61, "Al4": 1.09}, "mean_basin_volumes_Å3": {"Cu": 14.8, "Ag": 20.5, "Al": 8.3}}, "structure": {"cell": {"a": 2.779, "b": 4.092, "c": 15.149}, "sites": [["Cu", "1a", 0, 0, 0], ["Cu", "1a", 0, 0, 0.2814], ["Cu", "1b", 0, 0.5, 0.098], ["Cu", "1b", 0, 0.5, 0.6778], ["Cu", "1c", 0.5, 0, 0.4206], ["Cu", "1c", 0.5, 0, 0.6902], ["Cu", "1d", 0.5, 0.5, 0.243], ["Cu", "1d", 0.5, 0.5, 0.5329], ["Ag", "1a", 0, 0, 0.8342], ["Al", "1a", 0, 0, 0.5585], ["Al", "1b", 0, 0.5, 0.3877], ["Al", "1c", 0.5, 0, 0.1402], ["Al", "1d", 0.5, 0.5, 0.9474]], "relaxed_in": "r²SCAN", "starting_structure": "a calculated one from the Alexandria database"}, "ground_state": {"method": "r²SCAN", "program": "our DFT code", "energy_above_hull_meV_per_atom": 104, "magnetic_order": "none"}, "run_times": {"this_property": ["Our DFT code, r²SCAN single point with Bader charges (13 atoms, 540 k-points): 37 s on 16 vCPUs (Intel Xeon)."]}}